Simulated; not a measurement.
{"formula": "CaWO4", "space_group": "I4_1/a", "property": "the optical frequencies, with the atoms that move in each", "method": {"name": "lattice dynamics at Γ, starting from the crystal as relaxed in RPBE", "program": "our DFT code", "run_in": "RPBE", "as_run": ["Our DFT code calculated the vibrations at Γ by perturbation theory in RPBE, for the relaxed crystal."], "in_general": "The harmonic frequencies at the zone centre of the primitive cell are calculated in the ground state's own method and magnetic order, for a metal or an insulator. They leave out the longitudinal shift, anharmonicity and the rest of the zone, so they can't show that a crystal is stable. Against 15 or more crystals' measurements, r²SCAN's and HSE06's highest frequency was typically 2 or 3% off, more if soft. Our DFT code gives the force constants, or VASP the forces on displaced atoms, from which our own scripts take them. The scripts impose the crystal's symmetry and the acoustic sum rule, and find the modes."}, "notes": ["Our DFT code calculated the vibrations at Γ by perturbation theory in RPBE, for the relaxed crystal."], "values": {"lowest_optical_vibration_at_Γ_in_cm⁻¹": 84, "highest_vibration_at_Γ_without_the_longitudinal_shift_in_cm⁻¹": 883}, "structure": {"origin_choice": 2, "cell": {"a": 5.387, "c": 11.783}, "sites": [["Ca", "4a", 0, 0.25, 0.125], ["W", "4b", 0, 0.25, 0.625], ["O", "16f", 0.1425, 0.0077, 0.7085]], "relaxed_in": "RPBE", "starting_structure": "a measured one from the Crystallography Open Database"}, "notes_on_the_results": {"notes": ["Optical vibrations at Γ in cm⁻¹, each with the element that has the largest share of its kinetic energy: 84 (85% W), 102 (×2, 77% W), 132 (×2, 66% O), 137 (82% Ca), 147 (×2, 96% Ca), 156 (×2, 60% Ca), 170 (97% Ca), 184 (100% O), 229 (×2, 96% O), 232 (87% O), 258 (100% O), 278 (×2, 88% O), 302 (98% O), 310 (100% O), 371 (×2, 95% O), 373 (97% O), 397 (100% O), 400 (99% O), 752 (90% O), 760 (×2, 87% O), 761 (×2, 88% O), 805 (87% O), 883 (100% O), 883 (100% O). In a polar crystal these are the transverse frequencies.", "Each element's frequency in cm⁻¹, if one of its atoms moved in every primitive cell, all in step, with the other atoms held, as a root mean square over sites and directions: Ca 152, W 289 and O 499. The root mean square of all the frequencies at Γ, with the three acoustic ones as zero, is 429 cm⁻¹."]}, "run_times": {"this_calculation": ["Our DFT code, RPBE DFPT Γ-point phonons with their ground state (12 atoms, 75 k-points): 40 s on 16 vCPUs (Intel Xeon)."]}}